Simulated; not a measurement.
{"formula": "Tl8HfMo6O24", "space_group": "C2/m", "property": "elastic stiffness", "method": {"name": "r²SCAN, from the stresses under small strains with the atoms relaxed, at 0 K", "program": "dft", "known_error": "In our tests of r²SCAN on semiconductors and insulators without moments, the bulk modulus was typically 6% from the measured one (167 crystals), and the shear modulus 4%, mostly too high (57)."}, "notes": ["The values leave out spin–orbit coupling.", "The remaining notes are on the crystal's structure and ground state.", "In a wide-gap oxide of Ti, V, Nb, Ta, Mo or W, the gap in r²SCAN is typically 0 to 15% below the measured edge of absorption, by our tests.", "With spin–orbit coupling a gap in r²SCAN is usually too narrow, so it needn't be nearer the real one than the gap without."], "caution": "Some of these results are doubtful; see the notes after them.", "values": {"bulk_modulus_GPa": null, "shear_modulus_GPa": null, "young_modulus_GPa": null, "poisson_ratio": null, "elastically_stable": null, "elastic_constants_GPa": null, "density_g_per_cm3": 6.53}, "structure": {"cell": {"a": 9.955, "b": 18.965, "c": 7.873, "beta": 108.49}, "sites": [["Tl", "4g", 0, 0.3351, 0], ["Tl", "4i", 0.2203, 0, 0.1485], ["Tl", "8j", 0.1898, 0.3238, 0.6071], ["Hf", "2c", 0, 0, 0.5], ["Mo", "4i", 0.3895, 0, 0.7152], ["Mo", "8j", 0.1021, 0.157, 0.795], ["O", "4i", 0.2176, 0, 0.5373], ["O", "4i", 0.3501, 0, 0.9164], ["O", "8j", 0.0096, 0.4256, 0.2979], ["O", "8j", 0.0139, 0.229, 0.2644], ["O", "8j", 0.0141, 0.0757, 0.6939], ["O", "8j", 0.1747, 0.1475, 0.0284], ["O", "8j", 0.2399, 0.1751, 0.7086]], "relaxed_in": "r²SCAN", "starting_structure": "a calculated one from the Materials Project"}, "ground_state": {"method": "r²SCAN", "program": "dft", "energy_above_hull_meV_per_atom": 0, "magnetic_order": "none"}, "notes_on_the_results": {"notes": ["A strain of about 1% moves atoms by up to 0.20 Å, too far for the stresses to be taken as linear in it, so there are no reliable elastic constants. The crystal is very soft along that motion, or unstable. Atoms of the site O5, counting that element's sites in the structure's order, move furthest, one of them roughly along [1−12], under the strain ε₂ = −1%, ε₄ = +1.5% (x along a and y in the plane of a and b).", "A linear fit to the stresses all the same gives, in GPa, C₁₁ = 37.7, C₁₂ = 20.5, C₁₃ = 22.0, C₂₂ = 38.4, C₂₃ = 18.5, C₃₃ = 43.1, C₄₄ = −7.1, C₅₅ = 10.5, C₆₆ = 1.8, C₁₅ = 8.6, C₂₅ = 6.3, C₃₅ = 1.2, C₄₆ = 0.2 (atoms relaxed under strains of about 1%, x along a and y in the plane of a and b). By those the crystal would be mechanically unstable, but such a fit can't show that it is. These numbers may be far off, and don't count as results.", "The remaining notes are on the crystal's structure and ground state.", "The ground state's band edges weren't searched for again with spin–orbit coupling, so its gap with that may be too wide."]}, "run_times": {"this_property": ["r²SCAN relaxation in a fixed cell for the elastic constants, 8 runs (39 atoms, 24 k-points): from 35 s (6 steps) to 81 s (8 steps) on 16 vCPUs, summing to 7.3 min."]}}